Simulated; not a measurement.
{"formula": "Zr6SnO2F22", "space_group": "P6_3mc", "property": "refractive index and optical absorption", "method": {"name": "r²SCAN by independent particles, moved to HSE06's gap, without excitons, local fields, phonons or spin–orbit coupling", "program": "dft", "known_error": "In our tests on 54 crystals with direct gaps over 1.2 eV, it missed the refractive index measured below the gap by 3% on average, while Abbe numbers were about a quarter too high, and absorption near the edge was often only half the measured."}, "notes": ["The onsets share the error of HSE06's gap. In our tests on 19 crystals other than halides to which it gave over 6 eV, HSE06 missed the measured gap, mostly an edge of absorption, by 0.65 eV on average, and was usually too narrow.", "Coordinates of k are in the reciprocal axes of the conventional cell.", "The remaining notes are on the crystal's structure and ground state.", "The gap of a halide in r²SCAN is typically 25 to 35% too narrow, by our tests."], "structure": {"cell": {"a": 7.523, "c": 15.047}, "sites": [["Zr", "6c", 0.1717, 0.8283, 0], ["Zr", "6c", 0.18, 0.82, 0.2771], ["Sn", "2b", "1/3", "2/3", 0.6166], ["O", "2b", "1/3", "2/3", 0.3075], ["O", "2b", "1/3", "2/3", 0.9838], ["F", "2a", 0, 0, 0.4331], ["F", "6c", 0.1131, 0.8869, 0.7454], ["F", "6c", 0.1231, 0.8769, 0.5527], ["F", "6c", 0.1967, 0.8033, 0.1388], ["F", "6c", 0.4873, 0.5127, 0.5362], ["F", "6c", 0.4969, 0.5031, 0.7408], ["F", "12d", 0.0021, 0.3308, 0.3903]], "relaxed_in": "r²SCAN", "starting_structure": "a guess, made by putting other elements into another crystal's structure, and relaxing or resizing it with learned potentials"}, "values": {"refractive_index_at_long_wavelengths": 1.73, "electronic_permittivity": 2.99, "refractive_index_at_589_nm": 1.75, "refractive_index_at_589_nm_by_polarisation": {"across c": 1.77, "along c": 1.71}, "birefringence_at_long_wavelengths": 0.052, "birefringence_at_589_nm": 0.056, "abbe_number": 50, "onset_of_direct_absorption_at_1_per_μm_eV": 6.22, "onset_above_band_gap_eV": 0.01, "onset_of_direct_absorption_at_10_per_μm_eV": 6.68, "direct_absorption_at_589_nm_per_μm": 0, "efficiency_of_an_ideal_solar_cell_0.5_μm_thick_by_direct_absorption_percent": 0.0}, "ground_state": {"method": "r²SCAN", "program": "dft", "energy_above_hull_meV_per_atom": 0, "magnetic_order": "none"}, "notes_on_the_results": {"notes": ["Every transition is moved up by 1.04 eV, which makes the least direct gap 6.22 eV, as in HSE06. That is also its band gap, to within 0.02 eV.", "The transition across r²SCAN's least direct gap, at a point near k = (0.5, 0, 0.33), is weak: its Kane energy 2|p|²/m is 0.11 eV, as a mean over polarisations (0.03 across c and 0.25 along c). Several states lie at each end, and the Kane energy is summed over those at one end. The first transition at that point whose mean Kane energy is 1 eV or more lies 0.51 eV higher.", "Up to 13 eV, the mean ε₂, smoothed by 0.1 eV, has peaks of 2.8 at 7.1 eV and 4.1 at 11.1 eV."]}, "run_times": {"this_property": ["HSE06 single point with band energies (62 atoms, 18 k-points, bands at 4 k-points): 1.7 min on 32 vCPUs (AMD EPYC).", "r²SCAN single point with independent-particle optics (62 atoms, 32 k-points, 478 bands, k·p interpolation between the k-points): 94 s on 16 vCPUs (AMD EPYC).", "r²SCAN single point with independent-particle optics (62 atoms, 32 k-points, 1 k-point for the optics, 168 empty bands): 55 s on 16 vCPUs (AMD EPYC).", "Together these used 93 vCPU-minutes."]}}